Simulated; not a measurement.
{"formula": "Mn22SiC6", "space_group": "Fm-3m", "property": "relaxed structure and formation energy", "method": {"name": "r²SCAN", "program": "dft", "known_error": "On magnetic metals in our tests, it missed measured formation enthalpies by 0.08 eV per atom and volumes by 2% on average. Its competing phases and elements may have used any of our builds. Put on one zero, their energies agreed within 0.13 meV per atom in nine of ten, but about one magnetic run in fifty ended in another state."}, "notes": ["A learned potential took the relaxation's first steps, and DFT finished it. No distortion of lower symmetry was looked for, except any that an order of spins or orbitals brings, so the crystal may be unstable against one.", "The hull is built from a list of measured and predicted phases of these elements, in the same method. Most of those were relaxed by a learned potential and then loosely by DFT, which in a few left the potential's cell as it was.", "In our tests the cohesive energies of 22 transition metals missed by 0.4 eV per atom on average, and a compound carries its elements' errors in proportion.", "The states at the Fermi level are averaged over about 0.1 eV.", "A label such as Mn1 counts that element's sites, in the structure's order.", "Our list of phases has no other structure of this formula, so none was compared.", "A non-collinear magnetic order, of which none was calculated, may be lower.", "r²SCAN can give a metal moments that are too large, or that the real one lacks, and can choose the wrong order.", "r²SCAN's large moments on Mn made several metals' volumes over 5% too large in our tests."], "caution": "Some of these results are doubtful; see the notes after them.", "structure": {"cell": {"a": 10.691}, "sites": [["Mn", "8c", 0.25, 0.25, 0.25], ["Mn", "32f", 0.3825, 0.3825, 0.3825], ["Mn", "48h", 0, 0.169, 0.169], ["Si", "4a", 0, 0, 0], ["C", "24e", 0.2888, 0, 0]], "relaxed_in": "r²SCAN", "before_relaxation": {"source": "a calculated one from the Alexandria database", "space_group": "Fm-3m", "cell": {"a": 10.402}, "sites": [["Mn", "8c", 0.25, 0.25, 0.25], ["Mn", "32f", 0.3822, 0.3822, 0.3822], ["Mn", "48h", 0, 0.1693, 0.1693], ["Si", "4a", 0, 0, 0], ["C", "24e", 0.2797, 0, 0]]}}, "values": {"formation_energy_eV_per_atom": -0.019, "energy_above_hull_meV_per_atom": 86, "cohesive_energy_eV_per_atom": 4.2, "band_gap_eV": 0.0, "states_at_fermi_level_per_eV_per_atom": 0.7, "unenhanced_sommerfeld_coefficient_mJ_per_K2_per_mol_of_atoms": 1.64, "density_g_per_cm3": 7.11, "volume_Å3_per_atom": 10.53, "magnetic_order": "antiferromagnetic", "kind_of_order_is_decided_in_this_method": true, "net_moment_μB_per_formula_unit": 0.0, "dimensions_of_bonding": 3, "is_polar": false, "nearest_neighbours_Å": {"Mn–C": 2.04, "Mn–Mn": 2.45, "Mn–Si": 2.55}, "neighbours": {"Mn1": "16 Mn (4 at 2.45 and 12 at 2.94 Å)", "Mn2": "3 C at 2.04 Å and 10 Mn (1 at 2.45, 3 at 2.51 and 6 at 2.66 Å)", "Mn3": "2 C at 2.21 Å (161° apart), 11 Mn at 2.45 to 2.94 Å and 1 Si at 2.55 Å", "Si": "12 Mn at 2.55 Å [cuboctahedron]", "C": "8 Mn (4 at 2.04 and 4 at 2.21 Å) [CMn₈ square antiprism]"}, "lowest_mixture_of_other_formulas": [{"formula": "Mn4C", "space_group": "Pm-3m", "share_of_atoms": 0.603, "formation_energy_eV_per_atom": -0.076, "structure_is_from": "our own calculations"}, {"formula": "Mn2C", "space_group": "Pnnm", "share_of_atoms": 0.259, "formation_energy_eV_per_atom": -0.077, "structure_is_by_analogy": true}, {"formula": "Mn3Si", "space_group": "I4/mmm", "share_of_atoms": 0.138, "formation_energy_eV_per_atom": -0.283, "structure_is_from": "our own calculations"}], "energy_above_that_mixture_meV_per_atom": 86}, "notes_on_the_results": {"notes": ["Through its 3 C, Mn2 shares edges with 3 Mn, and corners with 15 Mn (Mn–C–Mn 77 to 142°). Through its 2 C, Mn3 shares corners with 14 Mn (Mn–C–Mn 70 to 142°). That count leaves out Si.", "The formation energy is relative to antiferromagnetic δ-Mn (lower in r²SCAN than its usual form), diamond Si and graphite.", "In its magnetic order, a distortion strains the crystal by up to 2.0% and shifts atoms by up to 0.07 Å, which is averaged out in the structure that is given."]}, "run_times": {"relaxation_and_ground_state": ["The learned potential PET-OMat, first guess at the structure, which DFT may not use (29 atoms): 10 s on 4 vCPUs (Intel Xeon).", "r²SCAN single point, with its SCF unconverged (29 atoms, 4×4×4 k-mesh, spin-polarised): 6.6 min on 4 vCPUs (Intel Xeon).", "r²SCAN single point, with its SCF unconverged, 4 runs (29 atoms, 6×6×6 k-mesh, spin-polarised, light settings): 20 to 34 min each on 16 vCPUs (Intel Xeon), summing to 1.9 h.", "r²SCAN single point (29 atoms, 4×4×4 k-mesh, spin-polarised): 4.2 min on 16 vCPUs (Intel Xeon).", "r²SCAN single point, 5 runs (29 atoms, 6×6×6 k-mesh, spin-polarised, light settings): 8.1 to 41 min each on 32 vCPUs (Intel Xeon), summing to 1.9 h.", "r²SCAN relaxation, 8 runs (29 atoms, 5×5×5 k-mesh, spin-polarised): from 30 s (7 steps) to 5.6 min (10 steps) on 16 vCPUs (Intel Xeon), summing to 23 min.", "r²SCAN single point, 99 runs (spin-polarised): from 8 s to 17 min (both of those: 29 atoms, 6×6×6 k-mesh, light settings) on 16 vCPUs, summing to 4.1 h.", "r²SCAN single point with band energies (29 atoms, 324 k-points, bands at 145 k-points, spin-polarised): 2.8 min on 16 vCPUs (Intel Xeon).", "Together these used 165 vCPU-hours."]}}